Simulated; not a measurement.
{"formula": "ZrIn3", "space_group": "I4/mmm", "property": "orbital make-up of the electronic states", "method": {"name": "r²SCAN, with Löwdin's projections of the states", "program": "our DFT code", "known_error": "In our tests on 61 crystals, our DFT code and VASP agreed within 0.05 eV on a centre and 1 point on a share nine times in ten, but another choice of orbitals often changes a share by 10 to 60% of itself, and typically moves a centre by 0.1 eV, or by 0.3 for an early metal's d and 0.7 for a metal's p."}, "notes": ["Our DFT code projects the states on free atoms' orbitals, made orthogonal by Löwdin's method, and our own script averages over energy, so counts and shares are approximate.", "A shell's centre is the mean energy of the middle 80% of its filled states, over all its element's atoms, and its marks are the means around their 10% and 90% points. Its count includes its share of the bonds, so a formally empty shell has one too.", "Energies are from the Fermi level, and states are counted down to −17 eV. A shell may have gaps between its marks, so its centre is a mean and needn't be a level. Weight in a distant band can pull a mark far out, and the centre too.", "Densities of states are of both spins, and are converged to about 5%, except beside narrow peaks and in dips. Those at the Fermi level are averaged over about 0.1 eV, so beside a steep edge they take in its tail.", "The rest of the states lies in shells that aren't named, such as most elements' outer s, or in no orbital, as between the atoms. Most metals' empty p shells aren't projected on, so their neighbours' counts and shares take in part of that weight.", "These states are calculated without spin–orbit coupling, which would split In 5p."], "structure": {"cell": {"a": 4.321, "c": 19.089}, "sites": [["Zr", "4e", 0, 0, 0.1191], ["In", "4c", 0, 0.5, 0], ["In", "4d", 0, 0.5, 0.25], ["In", "4e", 0, 0, 0.3764]], "relaxed_in": "r²SCAN", "starting_structure": "a calculated one from the Materials Project"}, "values": {"filled_shells": {"Zr 4d": {"electrons_per_atom": 3.3, "centre_eV": -2.04, "lower_mark_eV": -5.5, "upper_mark_eV": -0.5}, "In 5s": {"electrons_per_atom": 1.1, "centre_eV": -5.94, "lower_mark_eV": -9.3, "upper_mark_eV": -2.2}, "In 5p": {"electrons_per_atom": 2.0, "centre_eV": -3.67, "lower_mark_eV": -8.0, "upper_mark_eV": -1.1}}, "states_at_the_fermi_level_per_eV_per_atom": 0.28, "mean_states_per_eV_per_atom_in_ranges_from_the_fermi_level": {"−1.5 to 0 eV": 0.44, "−0.3 to 0 eV": 0.25, "0 to 0.3 eV": 0.27, "0 to 1.5 eV": 0.58}, "shares_at_the_fermi_level_percent": {"Zr 4d": 58, "In 5p": 28, "In 5s": 10, "the rest": 4}, "states_at_the_fermi_level_per_eV_per_atom_of_its_element": {"Zr 4d": 0.65, "In 5s": 0.039, "In 5p": 0.11}}, "ground_state": {"method": "r²SCAN", "program": "our DFT code", "energy_above_hull_meV_per_atom": 0, "magnetic_order": "none"}, "notes_on_the_results": {"notes": ["Within 1.5 eV of the Fermi level the density of states, per eV and atom and averaged over about 0.1 eV, is highest (1.03) at the upper end of that range. Within 1.5 eV of the Fermi level it is lowest (0.24) at −0.25 eV."]}, "run_times": {"this_property": ["Our DFT code, r²SCAN single point with density of states (8 atoms, 9×9×9 k-mesh, 16×16×16 k-mesh for the density of states): 17 s on 16 vCPUs (AMD EPYC)."]}}